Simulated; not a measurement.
{"formula": "CoPt6Ga", "space_group": "P4/mmm", "property": "magnetocrystalline anisotropy and orbital moments", "method": {"name": "r²SCAN with spin–orbit coupling, in the projected form, by second variation, summed by tetrahedra", "program": "dft", "known_error": "On 20 ferromagnetic metals in our tests, given their measured structures and orders, it had the measured easy direction for 16 and the anisotropy constant within a factor of two for 10, but another order can reverse its sign. r²SCAN has no unique form for spins that can tilt. On 60 random magnets with small cells, in the DFT code but with smearing, older PAW data and coarser k-meshes, the spin–orbit part in its multicollinear form, which we trust less, differed from the projected form's by a median of 21%, and had the other sign for 6. In the projected form, second variation came within 10% of self-consistent runs for 56 of the 58 of those that had both."}, "notes": ["In the calculated order, spins are opposed in all of the Co–Co pairs at 3.89 Å and in none at 5.50 Å. The real crystal's pattern can be another.", "With so heavy an element, second variation can be a third off a self-consistent result.", "The anisotropy is for 0 K, and includes the dipolar energy. We haven't tested the orbital moments against measurements.", "The remaining notes are on the crystal's structure and ground state.", "r²SCAN puts the magnetic metals Cr, Fe and Co too low in energy beside many of their compounds, so one that has been made can seem unstable, most of all where that element is among its competing phases.", "r²SCAN can give a metal moments that are too large, or that the real one lacks, and can choose the wrong order."], "structure": {"cell": {"a": 3.886, "c": 7.807}, "sites": [["Co", "1a", 0, 0, 0], ["Pt", "1c", 0.5, 0.5, 0], ["Pt", "1d", 0.5, 0.5, 0.5], ["Pt", "4i", 0, 0.5, 0.2468], ["Ga", "1b", 0, 0, 0.5]], "relaxed_in": "r²SCAN", "starting_structure": "a calculated one from the Alexandria database"}, "values": {"anisotropy_constant_MJ_per_m3": 1.58, "anisotropy_energy_meV_per_magnetic_atom": 1.2, "easy_axis": "c", "direction_is_clear_of_the_k_point_error": true, "orbital_moments_μB": {"spins along c": {"Co": 0.051}, "spins along a": {"Co": 0.047}}}, "ground_state": {"method": "r²SCAN", "program": "dft", "energy_above_hull_meV_per_atom": 23, "magnetic_order": "antiferromagnetic"}, "notes_on_the_results": {"notes": ["Spin–orbit coupling is added to the collinear state by second variation. In r²SCAN the spin moments within atomic spheres are Co ±2.40 μB.", "The easy axis is c. Spins at right angles to it, along a, cost 1.16 meV per magnetic atom more, so K = 1.58 MJ/m³, to within about 0.09 from the k-points and how they are summed.", "In meV per magnetic atom, the energy along a less that along c is made of +1.09 from spin–orbit coupling in second variation with smearing, +0.06 from removing the smearing and +0.01 from the dipolar fields between the atoms (without a sample's shape). Half the change in each element's spin–orbit energy is Co +0.13, Pt +0.84, Ga −0.01. That splits what two elements cause together equally between them, and would add up to the first part if second order were exact.", "Orbital moments are means over a site's atoms, projected on orthogonalised (Löwdin) atomic orbitals, in second variation, and positive where parallel to the atom's spin.", "The dipolar part is summed over the spin density of the run without spin–orbit coupling. It leaves out each atom's field on itself, taking an atom to be all the points that lie nearest to it.", "In its projected form, r²SCAN sees the spin density only along the direction that is being tested, so a tilt of the spins away from that direction has no exchange field.", "The finest k-mesh has 6,561 points. The directions' energies are summed on it by tetrahedra, which have no smearing but converge more slowly with the k-mesh. The density, the spin and orbital moments and the elements' shares have a Gaussian smearing of 0.1 eV. The PAW data and the cutoff, of 627 eV, are the defaults of the DFT code."]}, "run_times": {"this_property": ["r²SCAN single point (16 atoms, 243 k-points, spin-polarised): 32 s on 8 vCPUs (Intel Xeon).", "NumPy and SciPy, dipolar sum over the spin density: 7 s on 8 vCPUs (Intel Xeon).", "r²SCAN single point with force-theorem magnetic anisotropy, continued from the converged state, 2 runs (16 atoms, 243 k-points, spin-polarised): 5.8 min (1,944-point k-mesh for the non-self-consistent bands) and 13 min (6,561-point k-mesh for the non-self-consistent bands) on 8 vCPUs (Intel Xeon).", "Together these used 2.6 vCPU-hours."]}}